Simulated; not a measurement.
{"formula": "InSbSe", "space_group": "Cm", "property": "piezoelectric response", "method": {"name": "r²SCAN+rVV10, from the Berry phases and stresses of strained cells, the Born charges and the vibrations at Γ, at 0 K, with the response to a field in r²SCAN", "program": "dft", "known_error": "In our tests of r²SCAN on three crystals like wurtzite, d₃₃ was 2 to 20% from the measured one, and a soft crystal's coefficients, or those whose electrons' and atoms' parts largely cancel, can be much further off."}, "notes": ["The coefficients are the independent ones of one domain, in Voigt's notation, with x along a and y in the plane of a and b. e is for a held strain, and d for a free crystal. Both change sign in the inverted crystal.", "The values leave out spin–orbit coupling.", "The remaining notes are on the crystal's structure and ground state.", "Without spin–orbit coupling, a narrow gap in r²SCAN+rVV10 of a compound of Sb, Te, Hg or Tl can be too wide as well as too narrow."], "caution": "Some of these results are doubtful; see the notes after them.", "structure": {"cell": {"a": 12.872, "b": 4.129, "c": 7.381, "beta": 115.65}, "sites": [["In", "2a", 0, 0, 0], ["In", "2a", 0.2273, 0, 0.6477], ["Sb", "2a", 0.2315, 0, 0.0343], ["Sb", "2a", 0.8854, 0, 0.2563], ["Se", "2a", 0.4497, 0, 0.7414], ["Se", "2a", 0.6363, 0, 0.4209]], "relaxed_in": "r²SCAN+rVV10", "starting_structure": "a calculated one from the Alexandria database"}, "values": {"largest_longitudinal_e_C_per_m2": 0.83, "largest_longitudinal_d_pC_per_N": 25.8, "largest_shear_d_pC_per_N": 23.9, "size_of_hydrostatic_d_pC_per_N": 16.6, "largest_longitudinal_g_mV_m_per_N": 175, "largest_thickness_coupling_k2_percent": 11.2, "largest_shear_thickness_coupling_k2_percent": 6.0, "largest_clamped_film_e31f_C_per_m2": 0.35, "largest_harvesting_figure_GPa": 0.82, "e_C_per_m2": {"e11": -0.13, "e12": 0.05, "e13": 0.0, "e15": -0.27, "e24": -0.52, "e26": -0.14, "e31": -0.16, "e32": -0.43, "e33": -0.7, "e35": -0.21}, "d_pC_per_N": {"d11": -1.3, "d12": 3.0, "d13": -1.6, "d15": -15.6, "d24": -20.4, "d26": 1.5, "d31": 4.8, "d32": 2.1, "d33": -23.5, "d35": -14.7}, "elastic_constants_GPa": {"C11": 68.1, "C12": 21.5, "C13": 19.6, "C22": 88.0, "C23": 24.9, "C33": 36.4, "C44": 25.9, "C55": 18.4, "C66": 21.7, "C15": 5.0, "C25": 9.0, "C35": -0.6, "C46": 8.5}}, "ground_state": {"method": "r²SCAN+rVV10", "program": "dft", "energy_above_hull_meV_per_atom": 31, "magnetic_order": "none"}, "notes_on_the_results": {"notes": ["The longitudinal e is largest in size along (x, y, z) = (0.27, 0.52, 0.81), at −0.83 C/m². Of that, +0.34 comes from the electrons with the atoms held, and −1.17 from the atoms' shifts.", "A plate's most nearly longitudinal thickness vibration has a coupling k² of up to 11.2%, with the plate's normal along (x, y, z) = (0.13, 0.00, 0.99). Along it, the static permittivity with the cell held is 14.2, and the stiffness against stretching is 37 GPa. A shear thickness vibration's k² is up to 6.0%, with the normal along (x, y, z) = (−0.36, 0.00, 0.93). Its motion is along (x, y, z) = (0.88, 0.00, 0.48), with an e of 0.33 C/m² in size and a stiffness at zero field of 13.8 GPa. The static permittivity along that normal is 13.7.", "In a film that its substrate holds in the plane, the transverse coefficient e₃₁,f, which is the charge on its faces for a stretch in the plane, is up to 0.35 C/m² in size, with the film's normal along (x, y, z) = (0.26, 0.00, 0.97). With that normal, e₃₁,f is +0.35 C/m² for a stretch along (x, y, z) = (0.97, 0.00, −0.26), against +0.19 for one across that. Of the +0.35, −0.39 comes from the electrons with the atoms held, and +0.74 from the atoms' shifts, to which the vibration at 175 cm⁻¹ (41% Se, 33% Sb and 26% In, by kinetic energy) gives +0.39. The harvesting figure e₃₁,f²/ε is up to 0.82 GPa, with the normal along (x, y, z) = (0.22, 0.00, 0.98), where the film's relative permittivity is 16.5.", "In size, the largest longitudinal d is 25.8 pC/N, along (x, y, z) = (0.27, 0.00, 0.96). The largest voltage coefficient g of a plate with electrodes on its faces, which is d over the free crystal's permittivity, both along its normal, is 175 mV m/N, along (x, y, z) = (0.13, 0.00, 0.99). The largest shear coefficient of any cut is 23.9 pC/N in size, with the field along (x, y, z) = (0.62, 0.62, 0.49), and the shear in a plane that contains the field. The hydrostatic coefficient, which is the polarisation that an equal pressure on all sides gives, is 16.6 pC/N in size.", "A run warned that its k-mesh is coarse for the Berry phase, since the states at two neighbouring points overlap by only 0.78. So e and the figures that follow from it may be off, by an amount that we haven't tested."]}, "run_times": {"this_property": ["r²SCAN+rVV10 finite-difference Γ-point phonons with their ground state (6 atoms, 144 k-points): 96 s on 16 vCPUs (Intel Xeon).", "r²SCAN DFPT permittivity and Born charges with their ground state (6 atoms, 144 k-points, 864-point k-mesh for the density and further k-points of its own for the field's response): 79 s on 16 vCPUs (AMD EPYC).", "r²SCAN+rVV10 single point with Berry-phase polarisation, 5 runs (6 atoms, 320 k-points): 29 to 40 s each on 4 vCPUs, summing to 3.0 min.", "r²SCAN+rVV10 single point with Berry-phase polarisation, 4 runs (6 atoms, 320 k-points): 15 to 29 s each on 16 vCPUs (Intel Xeon), summing to 79 s.", "Together these used 80 vCPU-minutes."]}}